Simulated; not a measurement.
{"formula": "SnTa2O6", "space_group": "C2/c", "property": "spontaneous polarisation and its reversal", "method": {"name": "the symmetry of the structure as r²SCAN relaxed it, within 0.03 Å", "program": "dft", "known_error": "A shallow polar well can be lost in this method, as that of SbSI, a real ferroelectric, was in our tests."}, "notes": ["The values leave out spin–orbit coupling.", "The remaining notes are on the crystal's structure and ground state.", "The gap in r²SCAN is typically 20 to 30% too narrow, by our tests."], "values": {"spontaneous_polarisation_μC_per_cm2": 0}, "structure": {"cell": {"a": 17.264, "b": 4.87, "c": 5.556, "beta": 91.38}, "sites": [["Sn", "4e", 0, 0.2289, 0.25], ["Ta", "8f", 0.1699, 0.2434, 0.6635], ["O", "8f", 0.073, 0.08, 0.5945], ["O", "8f", 0.1442, 0.4594, 0.9279], ["O", "8f", 0.2188, 0.062, 0.3515]], "relaxed_in": "r²SCAN", "starting_structure": "a calculated one from the Materials Project"}, "ground_state": {"method": "r²SCAN", "program": "dft", "energy_above_hull_meV_per_atom": 0, "magnetic_order": "none"}, "notes_on_the_results": {"notes": ["The polar starting structure relaxes into one that isn't polar, and so has nothing to reverse.", "The remaining notes are on the crystal's structure and ground state.", "The crystal's relaxation began in space group Cc with 18 atoms in the primitive cell, and ended within 0.03 Å of the higher symmetry of space group C2/c."]}}